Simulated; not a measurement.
{"formula": "Ti10CoAs5", "space_group": "I422", "property": "relaxed structure and formation energy", "method": {"name": "r²SCAN", "program": "dft", "known_error": "On magnetic metals in our tests, it missed measured formation enthalpies by 0.08 eV per atom and volumes by 2% on average. Its competing phases and elements may have used any of our builds. Put on one zero, their energies agreed within 0.13 meV per atom in nine of ten, but about one magnetic run in fifty ended in another state."}, "notes": ["A learned potential took the relaxation's first steps, and DFT finished it. No distortion of lower symmetry was looked for, except any that an order of spins or orbitals brings, so the crystal may be unstable against one.", "The hull is built from a list of measured and predicted phases of these elements, in the same method. Most of those were relaxed by a learned potential and then loosely by DFT, which in a few left the potential's cell as it was.", "In our tests the cohesive energies of 22 transition metals missed by 0.4 eV per atom on average, and a compound carries its elements' errors in proportion.", "The states at the Fermi level are averaged over about 0.1 eV.", "A label such as Ti1 counts that element's sites, in the structure's order.", "The formation energy is relative to ω-Ti (lower in r²SCAN than its usual form), ferromagnetic fcc Co (lower in r²SCAN than its usual form) and black As (not its usual form).", "Our list of phases has no other structure of this formula, so none was compared.", "r²SCAN puts the magnetic metals Cr, Fe and Co too low in energy beside many of their compounds, so one that has been made can seem unstable, most of all where that element is among its competing phases. In our tests, the formation energies of CoSb, Co₂P, Zr₂Co, HfCo₂, FeGe, FeSi and Cr₃Si lay about 0.1 to 0.2 eV per atom above measured ones, but those of Pt's alloys with Cr or Fe (CrPt₃, FePt, FePt₃ and Fe₃Pt) lay about as far below.", "r²SCAN can give a metal moments that are too large, or that the real one lacks, and can choose the wrong order."], "caution": "Some of these results are doubtful; see the notes after them.", "structure": {"cell": {"a": 9.885, "c": 5.032}, "sites": [["Ti", "4c", 0, 0.5, 0], ["Ti", "16k", 0.0777, 0.2165, 0.7534], ["Co", "2a", 0, 0, 0], ["As", "2b", 0, 0, 0.5], ["As", "8j", 0.3387, 0.8387, 0.25]], "relaxed_in": "r²SCAN", "before_relaxation": {"source": "a calculated one, made by putting other elements into a structure from the Materials Project or the Crystallography Open Database and relaxing it with the learned potential PET-OMat", "space_group": "I422", "cell": {"a": 9.887, "c": 5.076}, "sites": [["Ti", "4c", 0, 0.5, 0], ["Ti", "16k", 0.0762, 0.2171, 0.7539], ["Co", "2a", 0, 0, 0], ["As", "2b", 0, 0, 0.5], ["As", "8j", 0.3379, 0.8379, 0.25]]}}, "values": {"formation_energy_eV_per_atom": -0.878, "energy_above_hull_meV_per_atom": 29, "cohesive_energy_eV_per_atom": 5.0, "band_gap_eV": 0.0, "states_at_fermi_level_per_eV_per_atom": 0.67, "unenhanced_sommerfeld_coefficient_mJ_per_K2_per_mol_of_atoms": 1.57, "density_g_per_cm3": 6.16, "volume_Å3_per_atom": 15.37, "magnetic_order": "antiferromagnetic", "kind_of_order_is_decided_in_this_method": true, "net_moment_μB_per_formula_unit": 0.0, "dimensions_of_bonding": 3, "is_polar": false, "nearest_neighbours_Å": {"Co–As": 2.52, "Ti–Ti": 2.52, "Ti–As": 2.58, "Ti–Co": 2.59}, "neighbours": {"Ti1": "10 Ti (2 at 2.52, 4 at 3.16 and 4 at 3.17 Å) and 4 As at 2.58 Å [TiAs₄ tetrahedron, angles 104 to 122°]", "Ti2": "1 Co at 2.59 Å, 5 As at 2.61 to 2.93 Å and 9 Ti at 2.88 to 3.22 Å", "Co": "2 As at 2.52 Å and 8 Ti at 2.59 Å", "As1": "2 Co at 2.52 Å and 8 Ti at 2.61 Å", "As2": "10 Ti at 2.58 to 2.93 Å"}, "lowest_mixture_of_other_formulas": [{"formula": "Ti12As7", "space_group": "P-6", "share_of_atoms": 0.594, "formation_energy_eV_per_atom": -0.997, "structure_is_from": "our own calculations"}, {"formula": "Ti2As", "space_group": "Pnma", "share_of_atoms": 0.281, "formation_energy_eV_per_atom": -0.938, "structure_is_from": "OQMD"}, {"formula": "TiCo", "space_group": "Pm-3m", "share_of_atoms": 0.125, "formation_energy_eV_per_atom": -0.408, "structure_is_from": "the Materials Project"}], "energy_above_that_mixture_meV_per_atom": 29}, "notes_on_the_results": {"notes": ["Through its 4 As, Ti1 shares edges with 10 Ti, and corners with 16 Ti (Ti–As–Ti 120 to 137°). Through its 5 As, Ti2 shares faces with 3 Ti, edges with 8 Ti, and corners with 18 Ti (Ti–As–Ti 119 to 169°). That count leaves out Co.", "A non-collinear magnetic order, of which none was calculated, is likely to be lower."]}, "run_times": {"relaxation_and_ground_state": ["The learned potential PET-OMat, first guess at the structure, which DFT may not use (16 atoms): 9 s on 4 vCPUs (AMD EPYC).", "r²SCAN single point, 9 runs: from 34 s (16 atoms, 160 k-points, light settings) to 7.1 min (64 atoms, 40 k-points, spin-polarised, light settings) on 4 vCPUs, summing to 23 min.", "r²SCAN single point, 2 runs (spin-polarised): 28 s (16 atoms, 360 k-points) and 44 s (32 atoms, 96 k-points, light settings) on 16 vCPUs (AMD EPYC).", "r²SCAN relaxation (16 atoms, 160 k-points, spin-polarised, 5 steps): 58 s on 4 vCPUs (AMD EPYC 9R45).", "r²SCAN relaxation (32 atoms, 98 k-points, spin-polarised, 4 steps): 2.8 min on 16 vCPUs (AMD EPYC).", "r²SCAN single point with band energies (32 atoms, 180 k-points, bands at 168 k-points, spin-polarised): 13 s on one H100 GPU.", "Together these used 2.6 vCPU-hours and 13 s of an H100."]}}